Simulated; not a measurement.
{"formula": "Ca2Pd2Ag", "space_group": "C2/c", "property": "relaxed structure and formation energy", "method": {"name": "r²SCAN", "program": "dft", "known_error": "On alloys and other crystals with few anions or none in our tests, it missed measured formation enthalpies by 0.05 eV per atom and volumes by 1.5% on average. Its competing phases and elements may have used any of our builds. Put on one zero, their energies agreed within 0.13 meV per atom in nine of ten, but about one magnetic run in fifty ended in another state."}, "notes": ["A learned potential took the relaxation's first steps, and DFT finished it. No distortion of lower symmetry was looked for, except any that an order of spins or orbitals brings, so the crystal may be unstable against one.", "The hull is built from a list of measured and predicted phases of these elements, in the same method. Most of those were relaxed by a learned potential and then loosely by DFT, which in a few left the potential's cell as it was.", "In our tests the cohesive energies of 22 transition metals missed by 0.4 eV per atom on average, and a compound carries its elements' errors in proportion.", "The states at the Fermi level are averaged over about 0.1 eV.", "The formation energy is relative to fcc Ca, fcc Pd (ferromagnetic in r²SCAN, unlike the real metal; the moments lower that metal by about 10 meV per Pd atom) and fcc Ag."], "values": {"formation_energy_eV_per_atom": -0.596, "energy_above_hull_meV_per_atom": 13, "cohesive_energy_eV_per_atom": 3.64, "band_gap_eV": 0.0, "states_at_fermi_level_per_eV_per_atom": 0.29, "unenhanced_sommerfeld_coefficient_mJ_per_K2_per_mol_of_atoms": 0.68, "density_g_per_cm3": 6.15, "volume_Å3_per_atom": 21.66, "magnetic_order": "none", "dimensions_of_bonding": 3, "is_polar": false, "nearest_neighbours_Å": {"Pd–Pd": 2.68, "Pd–Ag": 2.72, "Ca–Pd": 2.96}, "neighbours": {"Ca": "6 Pd at 2.96 to 3.18 Å, 4 Ag at 3.20 to 3.51 Å and 5 Ca at 3.54 to 3.76 Å", "Pd": "2 Pd at 2.68 and 3.00 Å, 2 Ag at 2.72 and 2.74 Å and 6 Ca at 2.96 to 3.18 Å", "Ag": "4 Pd (2 at 2.72 and 2 at 2.74 Å) and 6 Ca (2 at 3.20, 2 at 3.34 and 2 at 3.35 Å)"}, "lowest_mixture_of_other_formulas": [{"formula": "Ca2Pd3Ag", "space_group": "R-3m", "share_of_atoms": 0.6, "formation_energy_eV_per_atom": -0.617, "structure_is_by_analogy": true}, {"formula": "Ca2PdAg", "space_group": "P2_1/m", "share_of_atoms": 0.4, "formation_energy_eV_per_atom": -0.508, "structure_is_from": "Alexandria"}], "energy_above_that_mixture_meV_per_atom": -22}, "structure": {"cell": {"a": 9.907, "b": 5.558, "c": 8.182, "beta": 105.95}, "sites": [["Ca", "8f", 0.1503, 0.1473, 0.1507], ["Pd", "8f", 0.1313, 0.365, 0.5001], ["Ag", "4e", 0, 0.6808, 0.25]], "relaxed_in": "r²SCAN", "before_relaxation": {"source": "a calculated one from the Alexandria database", "space_group": "C2/c", "cell": {"a": 10.03, "b": 5.605, "c": 8.204, "beta": 105.95}, "sites": [["Ca", "8f", 0.1506, 0.1482, 0.1509], ["Pd", "8f", 0.1315, 0.3643, 0.4986], ["Ag", "4e", 0, 0.6871, 0.25]]}}, "notes_on_the_results": {"notes": ["The crystal lies 13 meV per atom above another structure of this formula, one from the Materials Project in space group Immm. That structure has a formation energy of −0.609 eV per atom and 21.8 Å³ per atom, and is listed with 5 atoms in its primitive cell. On its own mesh of k-points, that structure's gap is zero in r²SCAN. The Materials Project or the COD lists a sample in that space group.", "No lower state came from starting with parallel spins.", "Its electrons could fill whole bands, but these overlap the next by at least 1.77 eV."]}, "run_times": {"relaxation_and_ground_state": ["The learned potential PET-MAD, first guess at the structure, which DFT may not use (10 atoms): 9 s on 4 vCPUs (AMD EPYC).", "r²SCAN single point, 2 runs (10 atoms): 14 s (192 k-points, light settings) and 15 s (48 k-points, spin-polarised) on 4 vCPUs (AMD EPYC).", "r²SCAN single point, 3 runs (10 atoms): from 9 s (192 k-points, spin-polarised, light settings) to 12 s (405 k-points) on 16 vCPUs (AMD EPYC), summing to 30 s.", "r²SCAN relaxation (10 atoms, 192 k-points, 5 steps): 15 s on 16 vCPUs (AMD EPYC).", "r²SCAN single point with band energies (10 atoms, 200 k-points, bands at 297 k-points): 22 s on 16 vCPUs (AMD EPYC).", "Together these used 20 vCPU-minutes."]}}